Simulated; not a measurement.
{"formula": "Pd7InBi2Te2", "space_group": "I4/mmm", "property": "plasma frequency and Fermi velocity", "method": {"name": "r²SCAN", "program": "The DFT code and BoltzTraP2 26.3.1", "known_error": "In our tests on 28 metals, its plasma frequencies missed the measured ones by 13% in the median and were mostly too high, most of all in the magnets Fe and FeSn, at 1.7 and 2.6 times the measured."}, "notes": ["BoltzTraP2 interpolated the bands from 555 irreducible k-points. The sums over the Fermi surface are at 300 K, without spin–orbit coupling. The plasma frequency is Drude's, unscreened. All electrons are taken to have one mean free path λ, which isn't calculated. Correlations that make electrons heavier are left out."], "values": {"plasma_frequency_eV": 4.52, "rms_fermi_velocity_1e5_m_per_s": 6.94, "resistivity_times_mean_free_path_1e-16_ohm_m2": 17.9, "lowest_plasma_frequency_eV": 2.55, "highest_plasma_frequency_eV": 5.24, "resistivity_times_mean_free_path_along_best_axis_1e-16_ohm_m2": 13.8, "resistivity_times_mean_free_path_along_worst_axis_1e-16_ohm_m2": 45.2}, "structure": {"cell": {"a": 3.988, "c": 32.007}, "sites": [["Pd", "2a", 0, 0, 0], ["Pd", "4e", 0, 0, 0.2054], ["Pd", "8g", 0, 0.5, 0.0628], ["In", "2b", 0, 0, 0.5], ["Bi", "4e", 0, 0, 0.1203], ["Te", "4e", 0, 0, 0.2892]], "relaxed_in": "r²SCAN", "starting_structure": "a calculated one from the Alexandria database"}, "ground_state": {"method": "r²SCAN", "program": "dft", "energy_above_hull_meV_per_atom": 64, "magnetic_order": "none"}, "notes_on_the_results": {"notes": ["The plasma frequency is 5.24 eV in the ab plane and 2.55 along c, with a root mean square of 4.52. On their own k-mesh, these sums have 0.34 states per eV and atom at the Fermi level.", "The resistivity times λ is 13.8 × 10⁻¹⁶ Ω m² in the ab plane and 45.2 along c, with a harmonic mean of 17.9."]}, "run_times": {"this_property": ["r²SCAN single point with band energies (12 atoms, 200 k-points, bands at 35 k-points): 34 s on 4 vCPUs (Intel Xeon).", "r²SCAN single point with band energies, 6 runs (12 atoms, 200 k-points): from 19 s (bands at 92 k-points) to 61 s (bands at 320 k-points) on 16 vCPUs, summing to 3.3 min.", "BoltzTraP2, band interpolation and Boltzmann transport, 4 runs (12 atoms): from 5 s (9 bands, 35 irreducible k-points) to 11 s (10 bands, 555 irreducible k-points) on 4 vCPUs (AMD EPYC), summing to 30 s.", "Together these used 57 vCPU-minutes."]}}